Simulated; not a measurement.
{"formula": "NiPt3Zn2", "space_group": "P4/mmm", "property": "altermagnetism and spin splitting", "method": {"name": "r²SCAN", "program": "dft", "known_error": "Its classing of a given order agreed with a second analysis for all 137 antiferromagnets in our tests, so it is as sure as the calculated order and structure."}, "notes": ["These values belong to the calculated collinear order, which may well not be the real one, and another order would have others.", "The values leave out spin–orbit coupling.", "The remaining notes are on the crystal's structure and ground state.", "r²SCAN can give a metal moments that are too large, or that the real one lacks, and can choose the wrong order."], "caution": "The crystal's structure or ground state is in some doubt; see the notes after the results.", "structure": {"cell": {"a": 3.093, "c": 8.658}, "sites": [["Ni", "1a", 0, 0, 0], ["Pt", "1d", 0.5, 0.5, 0.5], ["Pt", "2h", 0.5, 0.5, 0.1605], ["Zn", "2g", 0, 0, 0.3272]], "relaxed_in": "r²SCAN", "starting_structure": "a calculated one from the Alexandria database"}, "values": {"is_altermagnet": false, "largest_spin_moment_within_a_sphere_μB": 0.98}, "ground_state": {"method": "r²SCAN", "program": "dft", "energy_above_hull_meV_per_atom": 49, "magnetic_order": "antiferromagnetic", "kind_of_order_is_decided_in_this_method": false}, "notes_on_the_results": {"notes": ["In the calculated order, spins are parallel out to 6.92 Å, and opposed in all of the Ni–Ni pairs at 8.66 Å and in none at 8.75 Å. The real crystal's pattern can be another.", "It isn't an altermagnet, since a translation takes one spin's atoms to the other's, which makes the two spins' bands the same at every k-point. None of the orders that were searched is one.", "The remaining notes are on the crystal's structure and ground state.", "The magnetic order is undecided, since the lowest states are too close to rank with confidence."]}}